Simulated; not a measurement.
{"formula": "AsP3", "space_group": "Cm", "property": "lattice thermal conductivity", "of": {"temperature_K": 300}, "method": {"name": "the phonons' Boltzmann equation with three-phonon, four-phonon and isotope scattering, and wave-like tunnelling between branches, on forces from r²SCAN+rVV10", "program": "The DFT code, phono3py 4.13 and FourPhonon 1.3, with our own scripts for the force constants", "known_error": "In our test of r²SCAN+rVV10 near 300 K on 14 crystals of layers or chains, and none of molecules, it was typically a factor of 1.4 from the measured value, and mostly too high."}, "notes": ["As and P are ordered here on sites with like surroundings, over which a real sample may mix them at random. The conductivity is the ordered model's. Scattering by disorder is left out, so the disordered alloy's may be several times lower, above all where it mixes unlike masses.", "The conductivity is a mean over directions, for the perfect lattice as it is at 0 K, whether or not that survives to this temperature.", "The force constants were fitted to the forces in 250 randomly displaced supercells, without the long-range forces of Born charges, for which the crystal's gap in r²SCAN+rVV10 is too narrow.", "Across weak bonds the value is the least sure: in three layered crystals, other random supercells moved it by 11 to 24%, and the ratio of the best direction to the worst by up to 37%.", "The strongest bonds set the cubic forces' share, which says little of a loosely held atom.", "The carriers' medians are weighted by the heat that each mode carries, and that of the free path needn't be the product of the other two. These medians follow whichever modes still carry the heat, so more scattering can raise them.", "The carriers' speed along a direction is only its part that way, and the figures that name no direction are of the mean.", "Branches are counted from the lowest at each wavevector.", "The phonons' mesh has 3,822 wavevectors, and a listed mode's share of the heat is that of all its equivalent wavevectors together. The modes nearest Γ also stand for the longer waves that the mesh misses, so their shares, and those of the lowest frequencies, depend on the mesh.", "The grains' walls are taken to scatter every phonon. The values by axis within one grain include tunnelling.", "An element's sites are numbered in the order in which the structure lists them.", "Wavevectors q are in the reciprocal axes of the conventional cell."], "caution": "The crystal's structure or ground state is in some doubt; see the notes after the results.", "values": {"conductivity_W_per_m_K": 25, "conductivity_by_axis_W_per_m_K": {"a": 9.2, "b": 46, "c": 28}, "principal_conductivities_W_per_m_K": [2.1, 28, 46], "isotopically_pure_conductivity_W_per_m_K": 25, "conductivity_in_100_nm_grains_W_per_m_K": 14, "conductivity_by_axis_within_one_100_nm_grain_W_per_m_K": {"a": 4.8, "b": 26, "c": 14}, "frequency_below_which_heat_is_carried_in_100_nm_grains_cm-1": {"50%": 100, "90%": 178}, "percent_of_heat_by_the_lowest_three_branches_in_100_nm_grains": 65, "lattice_thermal_diffusivity_mm2_per_s": 16, "isochoric_heat_capacity_MJ_per_m3_K": 1.58, "heat_carriers": {"median_free_path_nm": 73, "median_speed_km_per_s": 3.0, "median_lifetime_ps": 22, "percent_of_heat_capacity_that_carries_half_the_heat": 3.9}, "heat_carriers_along_the_best_direction": {"median_speed_km_per_s": 2.6, "median_lifetime_ps": 20, "percent_of_heat_capacity_that_carries_half_the_heat": 3.2}, "heat_carriers_along_the_worst_direction": {"median_speed_km_per_s": 1.1, "median_lifetime_ps": 31, "percent_of_heat_capacity_that_carries_half_the_heat": 0.48}, "frequency_below_which_heat_is_carried_cm-1": {"50%": 81, "90%": 155}, "percent_of_heat_by_frequency_cm-1": {"0 to 40": 15, "40 to 60": 15, "60 to 80": 20, "80 to 100": 13, "100 to 120": 12, "120 to 140": 12, "140 to 160": 6, "160 to 180": 3, "180 to 200": 3, "over 200": 3}, "percent_of_heat_by_branch": {"1": 12, "2": 26, "3": 36, "4": 9, "5": 11, "6": 4, "7 to 12": 3}, "modes_that_carry_the_most_heat": [{"branch": 3, "at": "q = (1/7, 1/21, 0)", "equivalent_wavevectors": 4, "frequency_cm-1": 35, "speed_km_per_s": 6.7, "lifetime_ps": 89, "percent_of_heat": 1.4}, {"branch": 3, "at": "q = (0, 1/21, 0)", "equivalent_wavevectors": 2, "frequency_cm-1": 34, "speed_km_per_s": 6.9, "lifetime_ps": 140, "percent_of_heat": 1.4}, {"branch": 3, "at": "q = (1/7, 0, −1/13)", "equivalent_wavevectors": 2, "frequency_cm-1": 32, "speed_km_per_s": 6.9, "lifetime_ps": 130, "percent_of_heat": 1.2}, {"branch": 3, "at": "q = (1/7, 1/21, −1/13)", "equivalent_wavevectors": 4, "frequency_cm-1": 46, "speed_km_per_s": 6.7, "lifetime_ps": 80, "percent_of_heat": 1.2}, {"branch": 3, "at": "q = (0, 1/21, 1/13)", "equivalent_wavevectors": 4, "frequency_cm-1": 46, "speed_km_per_s": 6.7, "lifetime_ps": 76, "percent_of_heat": 1.2}, {"branch": 3, "at": "q = (0, 0, 1/13)", "equivalent_wavevectors": 2, "frequency_cm-1": 32, "speed_km_per_s": 6.8, "lifetime_ps": 120, "percent_of_heat": 1.1}, {"branch": 2, "at": "q = (1/7, 1/21, −1/13)", "equivalent_wavevectors": 4, "frequency_cm-1": 30, "speed_km_per_s": 4.4, "lifetime_ps": 110, "percent_of_heat": 0.7}, {"branch": 3, "at": "q = (2/7, 1/21, −1/13)", "equivalent_wavevectors": 4, "frequency_cm-1": 48, "speed_km_per_s": 6.5, "lifetime_ps": 58, "percent_of_heat": 0.7}], "heat_capacity_weighted_anharmonic_linewidth_percent_of_frequency": 0.46, "cubic_forces_at_classical_thermal_displacements_percent_of_harmonic": 15, "four_phonon_percent_of_heat_carrying_phonons_scattering": 11, "tunnelling_percent_of_conductivity": 0}, "structure": {"cell": {"a": 10.968, "b": 3.35, "c": 5.804, "beta": 121.92}, "sites": [["As", "2a", 0, 0, 0], ["P", "2a", 0.1423, 0, 0.8021], ["P", "2a", 0.5143, 0, 0.5098], ["P", "2a", 0.6437, 0, 0.3128]], "relaxed_in": "r²SCAN+rVV10", "starting_structure": "a calculated one from the Alexandria database"}, "ground_state": {"method": "r²SCAN+rVV10", "program": "dft", "energy_above_hull_meV_per_atom": 61, "magnetic_order": "none"}, "notes_on_the_results": {"notes": ["The direction of the lowest principal value lies along the normal to b and c.", "The conductivity would be 18% higher without four-phonon scattering, and 15% lower in the relaxation-time approximation.", "Our own correction for the longest sound waves, which phono3py's mesh samples poorly, gives 5% of the conductivity.", "By the fitted force constants, the lowest optical mode at Γ is 116 cm⁻¹, with 72% of its kinetic energy on P (31% on P1 and 32% on P2) and 28% on As; and the lowest mode of the waves that double the cell, at the zone-boundary point q = (1, 0, 0), is 37 cm⁻¹, moving the atoms mostly along c, with 55% of its kinetic energy on P (19% on P1 and 18% on P2) and 45% on As. Under 40 cm⁻¹ the fit can be off by tens of cm⁻¹, and can hide a weak instability. A mode can be low because its atoms are heavy, so these shares needn't show which atom is held most loosely.", "A separate calculation of its harmonic spectrum, by frozen waves, found no imaginary mode at its own wavevectors.", "The remaining notes are on the crystal's structure and ground state.", "In r²SCAN+rVV10, a gap as narrow as this crystal's is often half the real one, or less."]}, "run_times": {"this_property": ["Drawing of randomly displaced supercells: 1 s on 4 vCPUs (AMD EPYC).", "r²SCAN+rVV10 single point, 254 runs: from 7 s (16 atoms, 48 k-points) to 31 s (32 atoms, 80 k-points) on 16 vCPUs (AMD EPYC), summing to 55 min.", "phono3py and FourPhonon, phonon Boltzmann transport with three-phonon scattering and randomly sampled four-phonon processes, after a fit of force constants to given forces (4 atoms, 3,822 three-phonon q-points): 12 min on 16 vCPUs (AMD EPYC).", "Together these used 18 vCPU-hours."]}}